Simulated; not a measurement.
{"material": "amorphous SiO₂/largely crystalline HfO₂ with an oxide layer of 50% La and 50% Lu, at 10.9×10¹⁴ cations/cm²", "family": "thinner and thicker dipole layers between amorphous silica and largely crystalline hafnia", "design": {"dopant": "La", "codopant": "Lu", "share": 50, "cations": 12}, "added_cations_1e14_per_cm2": {"La": 5.44, "Lu": 5.44}, "method": "Learned potentials made this structure. NEP89 quenched the two films, and PET-MAD relaxed them, and then, with every mass set to 25 u, melted the middle of the stack at 5000 K, held it at 3200 K for 4.5 ps, cooled it to 1400 K in 9 ps and then to 100 K, and relaxed it. r²SCAN at 500 eV (PAW, Γ point, dipole correction) then relaxed it for up to 12 steps, towards 0.12 eV/Å. Atoms tagged 0 stayed where the potentials put them, and those tagged 2 moved as one body. The undoped stacks' and crystalline oxides' values were calculated beforehand in the DFT code, with the same PAW files. A threshold shift is the vacuum step of a blank, which is the same stack with a layer of HfO₂, less this stack's. The blank's layer has as many cations as this one. What HSE06 adds to the blank is taken from a blank with eight. No cell was tested for whether bonds still join the silica to the hafnia.", "check_against_measurements": "At this dose the method failed its check. With La, Al and Y, mean shifts from the blank were 0.37 V off, where predicting no shift gives 0.29, though the three came out in the measured order. From the stack with no layer, which wasn't the check's zero, they were 0.20 V off. The measured values were interpolated or scaled from other doses, and the other elements and quantities are unchecked at this one. Measured with La alone, in other stacks: −55 mV for each 10¹⁴/cm² (Suarez-Segovia et al., IEEE Electron Device Letters), and −0.35 V from a cap of unknown dose (Sato et al., VLSI Symposium 2008). No measured shift was compared for Lu.", "limits": "There is no silicon channel, gate metal or fixed charge, and the layer was put at the interface by hand. The potentials have no explicit long-range electrostatics. PET-MAD's energies favour large dipoles more than r²SCAN's do, so it probably exaggerates differences between layers. The slab's free faces can set its gap. The melt's height is fixed by an assumed volume for each oxide, which the added thickness mostly repeats.", "note": "This is one small glass. Its step scatters from glass to glass by 0.6 to 1.2 V, depending on the layer, so only the mean of many is a prediction. A state's shares are as the DFT code divides it among the atoms, and another division would give other shares.", "zero_of_the_shifts": "The blank only adds HfO₂ to HfO₂, which should shift nothing, yet its vacuum step lies 0.41 ± 0.05 V from that of the stack with no layer, for an unknown cause. So the zero of these shifts is unsure by about that much, and those from the blank were mostly more negative than the measured ones.", "threshold_shift_of_all_cells_V": {"mean": -0.626, "standard_error": 0.07, "cells": 127, "mean_from_the_stack_with_no_layer": -0.213}, "r2SCAN": {"vacuum_step_hafnia_less_silica_eV": -0.061, "slab_gap_eV": 3.361, "highest_filled_state_shares": {"Si": 0.0, "O": 0.89, "Hf": 0.03, "La": 0.01, "Lu": 0.08}, "lowest_empty_state_shares": {"Si": 0.02, "O": 0.29, "Hf": 0.0, "La": 0.58, "Lu": 0.1}, "threshold_shift_V": -1.563, "largest_force_left_eV_per_angstrom": 0.175, "dopants": {"La": {"effective_coordination_number": 4.66, "oxygen_bond_angstrom": 2.401, "share_of_its_oxygens_on_Si": 0.59, "share_of_its_oxygens_on_Hf": 0.37}, "Lu": {"effective_coordination_number": 5.26, "oxygen_bond_angstrom": 2.186, "share_of_its_oxygens_on_Si": 0.46, "share_of_its_oxygens_on_Hf": 0.46}}, "Si_O_Si_bridges": 36, "oxygens_on_one_Si": 24, "O_O_bonds": 0}, "structure_from_the_learned_potentials": {"cell_angstrom": [10.5, 10.5, 31.0], "elements": "Si Si O O O O Si Si O Si Si Si O O Si O O O O O Si Si Si O Si Si O O Si Si O Si O O O O O Si Si O O O O O O O O O O O Si O Si O O O Si O O O Si O O O O O O O O Si Si O O O O O Hf Hf Hf O O O Hf O O O O O Hf O Hf O Hf O O O O Hf O O Hf O Hf Hf Hf O O Hf Hf O Hf O O O O O Hf O O O O O Hf Hf Hf O Hf O Hf O O O O O O Hf O O O O O Hf O Hf La O O O La La Lu La O O Lu Lu O O Lu La Lu La O O O O O Lu O O O O O O", "tags": "111011101000100000101010100111110001000011100110010010100101111001100101112111111212122221212121122212221112112222121112212121122211112222221121111111111111111111111111111111", "positions_angstrom": [[8.474, 4.144, 17.149], [8.18, 1.015, 9.412], [1.68, 5.614, 9.686], [2.651, 1.291, 7.408], [9.135, 4.446, 11.377], [7.44, 8.056, 10.395], [4.912, 3.75, 15.026], [8.625, 1.405, 6.299], [8.101, 0.294, 12.833], [2.862, 2.906, 7.339], [1.826, 6.92, 8.692], [10.411, 3.842, 6.249], [5.26, 3.732, 16.694], [6.499, 3.457, 7.572], [7.624, 4.631, 7.616], [4.256, 3.054, 6.418], [7.015, 5.874, 6.793], [8.949, 10.359, 5.876], [3.481, 4.366, 14.719], [7.37, 8.236, 5.751], [9.476, 0.047, 11.976], [3.783, 0.12, 7.446], [2.375, 4.152, 10.144], [3.461, 9.398, 6.415], [5.712, 4.629, 18.001], [7.291, 8.768, 8.957], [8.755, 1.414, 7.942], [0.659, 10.122, 17.285], [1.498, 1.558, 11.46], [7.841, 4.001, 10.554], [3.73, 8.946, 11.291], [6.306, 5.454, 12.783], [2.096, 7.242, 5.546], [6.136, 8.044, 8.067], [7.091, 1.838, 5.813], [6.098, 4.487, 14.127], [9.135, 4.276, 7.162], [0.604, 6.722, 6.033], [6.324, 7.329, 6.603], [3.176, 3.6, 8.798], [2.676, 1.69, 12.53], [7.476, 6.588, 12.838], [9.229, 0.229, 10.36], [7.843, 4.937, 9.18], [9.776, 2.42, 5.667], [3.628, 7.993, 19.656], [1.706, 8.277, 9.596], [1.421, 3.504, 6.832], [3.222, 7.095, 7.869], [0.076, 1.244, 12.261], [3.409, 7.758, 6.39], [8.639, 8.682, 7.998], [1.36, 0.625, 16.196], [4.869, 7.239, 5.882], [8.37, 2.723, 18.025], [10.0, 7.893, 5.768], [8.78, 8.806, 6.349], [1.808, 0.223, 10.545], [7.026, 10.352, 9.205], [7.706, 2.398, 10.165], [4.067, 8.351, 15.344], [4.957, 6.371, 12.631], [1.357, 2.897, 10.518], [5.224, 0.85, 7.222], [3.758, 9.966, 8.907], [3.485, 8.859, 16.815], [3.159, 4.543, 11.464], [0.204, 5.249, 5.412], [0.657, 6.54, 7.65], [2.758, 9.484, 10.115], [5.748, 2.313, 6.7], [8.178, 0.694, 15.954], [9.673, 8.062, 15.502], [3.304, 4.254, 20.182], [7.967, 2.512, 25.582], [8.816, 7.555, 19.671], [7.586, 2.462, 20.14], [4.771, 4.244, 21.49], [4.877, 7.86, 21.465], [8.941, 9.494, 21.312], [3.751, 9.528, 21.758], [2.717, 6.016, 25.576], [7.627, 6.087, 20.326], [10.409, 2.514, 25.525], [2.926, 1.101, 16.207], [7.969, 6.01, 25.577], [2.71, 9.515, 25.58], [10.363, 7.767, 23.568], [9.114, 7.764, 25.155], [0.922, 7.897, 19.879], [6.527, 9.511, 24.055], [0.989, 2.576, 21.95], [9.114, 0.761, 25.157], [3.78, 2.409, 21.762], [7.64, 4.258, 23.765], [4.798, 5.886, 18.265], [8.985, 2.424, 21.613], [3.861, 0.763, 25.155], [5.113, 0.762, 23.57], [7.642, 0.759, 23.769], [10.112, 0.718, 21.441], [5.114, 7.761, 23.568], [3.861, 7.764, 25.152], [3.863, 4.264, 25.156], [7.545, 9.478, 19.719], [6.302, 9.51, 21.814], [5.841, 3.707, 19.374], [1.277, 6.016, 24.049], [4.84, 7.898, 18.025], [6.298, 5.874, 21.812], [6.527, 6.01, 24.054], [7.641, 7.763, 23.767], [5.113, 4.262, 23.572], [10.364, 0.763, 23.569], [1.76, 6.01, 17.951], [10.41, 6.016, 25.522], [9.38, 0.839, 17.575], [7.25, 5.159, 17.73], [0.956, 0.85, 19.98], [2.391, 7.767, 23.761], [2.392, 0.766, 23.763], [3.844, 6.156, 21.665], [6.526, 2.509, 24.055], [2.31, 2.474, 20.284], [1.274, 9.516, 24.05], [6.3, 2.597, 21.804], [4.957, 0.706, 21.463], [10.405, 9.516, 25.524], [1.278, 2.515, 24.052], [2.716, 2.515, 25.581], [3.629, 0.745, 19.823], [8.797, 0.822, 19.606], [0.966, 5.963, 21.817], [8.472, 4.32, 20.097], [5.152, 9.511, 25.522], [9.114, 4.26, 25.152], [5.158, 2.511, 25.529], [5.16, 6.015, 25.528], [7.962, 9.512, 25.588], [2.392, 4.265, 23.765], [2.734, 2.646, 18.276], [10.13, 4.246, 21.453], [10.364, 4.261, 23.566], [10.142, 7.792, 21.436], [7.545, 8.964, 15.878], [0.752, 3.958, 19.76], [0.861, 6.573, 12.903], [6.244, 7.721, 19.836], [5.798, 8.477, 12.052], [4.561, 1.35, 17.818], [2.887, 5.737, 13.149], [0.005, 7.492, 17.681], [2.874, 7.634, 14.509], [5.186, 2.157, 14.692], [0.717, 8.393, 14.074], [2.23, 9.6, 20.252], [9.801, 5.016, 17.362], [0.92, 9.518, 21.957], [2.328, 6.113, 20.067], [9.56, 6.696, 11.488], [1.219, 4.021, 17.653], [7.7, 2.212, 14.158], [6.1, 9.446, 17.893], [8.66, 9.424, 17.92], [10.046, 9.066, 12.363], [6.291, 0.787, 19.836], [4.745, 9.521, 14.357], [3.484, 0.814, 14.161], [1.399, 10.416, 14.713], [8.287, 3.708, 15.625], [5.391, 7.532, 15.925], [8.98, 6.099, 21.779], [6.574, 4.361, 11.57], [0.386, 1.946, 16.533]]}, "structure_after_r2SCAN": {"cell_angstrom": [10.5, 10.5, 31.0], "elements": "Si Si O O O O Si Si O Si Si Si O O Si O O O O O Si Si Si O Si Si O O Si Si O Si O O O O O Si Si O O O O O O O O O O O Si O Si O O O Si O O O Si O O O O O O O O Si Si O O O O O Hf Hf Hf O O O Hf O O O O O Hf O Hf O Hf O O O O Hf O O Hf O Hf Hf Hf O O Hf Hf O Hf O O O O O Hf O O O O O Hf Hf Hf O Hf O Hf O O O O O O Hf O O O O O Hf O Hf La O O O La La Lu La O O Lu Lu O O Lu La Lu La O O O O O Lu O O O O O O", "tags": "111011101000100000101010100111110001000011100110010010100101111001100101112111111212122221212121122212221112112222121112212121122211112222221121111111111111111111111111111111", "positions_angstrom": [[9.425, 4.175, 16.42], [8.201, 0.98, 9.387], [1.688, 5.641, 9.703], [2.651, 1.291, 7.408], [9.212, 4.23, 11.377], [7.486, 8.042, 10.351], [5.472, 3.674, 14.818], [8.625, 1.405, 6.299], [8.344, -0.108, 12.705], [2.862, 2.906, 7.339], [1.826, 6.92, 8.692], [10.411, 3.842, 6.249], [6.14, 3.538, 16.357], [6.499, 3.457, 7.572], [7.624, 4.631, 7.616], [4.256, 3.054, 6.418], [7.015, 5.874, 6.793], [8.949, 10.359, 5.876], [3.94, 4.194, 14.741], [7.37, 8.236, 5.751], [9.669, -0.15, 11.76], [3.783, 0.12, 7.446], [2.394, 4.178, 10.126], [3.461, 9.398, 6.415], [6.711, 4.658, 17.43], [7.291, 8.768, 8.957], [8.755, 1.414, 7.942], [1.456, 10.146, 16.652], [1.482, 1.637, 11.289], [7.9, 3.95, 10.504], [3.502, 9.158, 11.399], [6.594, 5.505, 12.671], [2.096, 7.242, 5.546], [6.136, 8.044, 8.067], [7.091, 1.838, 5.813], [6.501, 4.688, 14.069], [9.135, 4.276, 7.162], [0.604, 6.722, 6.033], [6.324, 7.329, 6.603], [3.176, 3.6, 8.798], [2.77, 1.841, 12.184], [7.768, 6.605, 12.659], [9.324, 0.179, 10.202], [7.843, 4.937, 9.18], [9.776, 2.42, 5.667], [4.629, 7.963, 19.012], [1.701, 8.303, 9.545], [1.421, 3.504, 6.832], [3.222, 7.095, 7.869], [0.086, 1.219, 12.134], [3.409, 7.758, 6.39], [8.639, 8.682, 7.998], [2.131, 0.657, 15.582], [4.869, 7.239, 5.882], [9.24, 2.78, 17.305], [10.0, 7.893, 5.768], [8.78, 8.806, 6.349], [1.702, 0.35, 10.29], [7.026, 10.352, 9.205], [7.721, 2.337, 10.171], [4.657, 8.437, 14.924], [5.199, 6.32, 12.435], [1.255, 3.033, 10.452], [5.224, 0.85, 7.222], [3.758, 9.966, 8.907], [4.269, 8.984, 16.415], [3.318, 4.526, 11.36], [0.204, 5.249, 5.412], [0.657, 6.54, 7.65], [2.668, 9.566, 10.073], [5.748, 2.313, 6.7], [8.968, 0.827, 15.309], [10.448, 8.137, 14.868], [4.422, 4.259, 19.382], [9.033, 2.541, 24.862], [9.821, 7.562, 18.983], [8.642, 2.538, 19.496], [5.812, 4.286, 20.777], [5.907, 7.851, 20.76], [9.992, 9.527, 20.597], [4.815, 9.547, 21.062], [3.783, 6.045, 24.856], [8.661, 6.065, 19.627], [11.475, 2.543, 24.805], [3.698, 1.057, 15.523], [9.035, 6.039, 24.858], [3.776, 9.544, 24.86], [11.428, 7.796, 22.849], [10.18, 7.792, 24.435], [1.927, 7.908, 19.159], [7.593, 9.54, 23.335], [2.05, 2.61, 21.222], [10.18, 0.79, 24.437], [4.833, 2.444, 21.023], [8.706, 4.287, 23.046], [5.746, 5.895, 17.506], [10.046, 2.478, 20.937], [4.927, 0.792, 24.435], [6.179, 0.79, 22.851], [8.708, 0.788, 23.049], [11.172, 0.766, 20.731], [6.179, 7.79, 22.848], [4.927, 7.793, 24.432], [4.929, 4.292, 24.437], [8.548, 9.526, 19.114], [7.366, 9.526, 21.056], [7.024, 4.038, 18.927], [2.343, 6.045, 23.329], [5.803, 7.905, 17.39], [7.34, 5.964, 21.127], [7.593, 6.039, 23.334], [8.707, 7.792, 23.047], [6.179, 4.291, 22.852], [11.43, 0.792, 22.85], [2.724, 6.077, 17.193], [11.476, 6.044, 24.802], [10.202, 0.887, 16.912], [8.208, 5.192, 16.984], [2.005, 0.868, 19.283], [3.457, 7.796, 23.041], [3.458, 0.795, 23.044], [4.866, 6.153, 20.956], [7.592, 2.538, 23.335], [3.359, 2.508, 19.53], [2.34, 9.545, 23.33], [7.36, 2.601, 21.13], [5.99, 0.744, 20.744], [11.471, 9.545, 24.805], [2.344, 2.544, 23.332], [3.782, 2.544, 24.861], [4.656, 0.744, 19.125], [9.825, 0.893, 18.954], [2.016, 5.998, 21.103], [9.621, 4.357, 19.359], [6.218, 9.54, 24.803], [10.18, 4.289, 24.433], [6.224, 2.54, 24.809], [6.226, 6.044, 24.808], [9.028, 9.541, 24.868], [3.458, 4.294, 23.046], [3.682, 2.591, 17.54], [11.22, 4.282, 20.73], [11.43, 4.29, 22.847], [11.171, 7.802, 20.727], [8.361, 9.086, 15.107], [1.859, 4.047, 19.036], [1.311, 6.445, 12.717], [7.25, 7.739, 19.07], [5.799, 8.442, 11.844], [5.47, 1.082, 17.045], [3.25, 5.599, 13.135], [0.916, 7.515, 17.022], [3.424, 7.65, 14.199], [5.77, 2.205, 14.167], [1.458, 8.503, 13.474], [3.259, 9.599, 19.56], [10.797, 4.978, 16.607], [1.958, 9.534, 21.249], [3.335, 6.083, 19.318], [9.897, 6.484, 11.546], [2.3, 4.043, 16.824], [8.445, 2.296, 13.549], [6.915, 9.535, 17.118], [9.472, 9.494, 17.238], [10.469, 8.958, 11.94], [7.322, 0.86, 19.115], [5.203, 9.597, 13.856], [4.061, 0.918, 13.474], [2.072, 10.476, 14.09], [9.177, 3.825, 14.872], [6.031, 7.612, 15.26], [10.01, 6.116, 21.079], [6.67, 4.33, 11.514], [1.22, 2.0, 15.894]]}, "run_times": ["melt and quench of 2 cells with the learned potential PET-MAD, 64 runs (174 atoms): 2,757 to 5,370 s each on 4 vCPUs (AMD EPYC, Intel Xeon).", "r²SCAN relaxation, 128 runs (174 atoms): 119 to 1,285 s each on 16 vCPUs (AMD EPYC, Intel Xeon).", "HSE06 single point, 3 runs (174 atoms): 583 to 1,109 s each on 16 vCPUs (AMD EPYC, Intel Xeon)."]}